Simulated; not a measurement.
{"formula": "Sc2MgNi3", "space_group": "P4/mmm", "property": "electric field gradients and quadrupole couplings", "method": {"name": "r²SCAN", "program": "our DFT code", "known_error": "In our tests on 74 crystals, 83 quadrupole couplings of various elements lay typically 10% from the measured ones, and within 25% four times in five, though small ones can be far off."}, "notes": ["The gradients are for atoms at rest. Vzz is the tensor's principal value of largest size. A coupling is the size of eQVzz/h, for the isotope's tabulated quadrupole moment Q (Stone, IAEA, INDC(NDS)-0833, 2021). A site's number counts its element's sites in the structure's order."], "caution": "Some of these results are doubtful; see the notes after them.", "values": {"sites": {"Sc": {"Vzz_1e21_V_per_m2": 0.16, "asymmetry": 0.0, "Vzz_axis": "along c", "isotope": "45Sc", "quadrupole_coupling_size_MHz": 0.845, "highest_NQR_line_MHz": 0.181}, "Mg": {"Vzz_1e21_V_per_m2": -0.05, "asymmetry": 0.0, "isotope": "25Mg", "quadrupole_coupling_size_MHz": 0.24, "highest_NQR_line_MHz": 0.072}, "Ni1": {"Vzz_1e21_V_per_m2": null}, "Ni2": {"Vzz_1e21_V_per_m2": -0.91, "asymmetry": 0.0, "isotope": "61Ni", "quadrupole_coupling_size_MHz": 3.55, "highest_NQR_line_MHz": 1.77}}}, "structure": {"cell": {"a": 3.125, "c": 9.232}, "sites": [["Sc", "2g", 0, 0, 0.3283], ["Mg", "1a", 0, 0, 0], ["Ni", "1d", 0.5, 0.5, 0.5], ["Ni", "2h", 0.5, 0.5, 0.165]], "relaxed_in": "r²SCAN", "starting_structure": "a calculated one from the Alexandria database"}, "ground_state": {"method": "r²SCAN", "program": "our DFT code", "energy_above_hull_meV_per_atom": 52, "magnetic_order": "none"}, "notes_on_the_results": {"notes": ["In 10²¹ V/m², Vzz comes out as −0.21 (asymmetry 0.00) at Ni1. That isn't given as a value, since it changes much with the k-points.", "The gradient at Ni2 is less sure than the known error says. In our repeats of gradients over 0.3 × 10²¹ V/m² that passed our other checks, our DFT code's and VASP's sizes differed by over a quarter at 17 of 48 sites of Ni and 12 of 44 of Ir, against 4% of all others.", "At Mg and Ni2, a coarser mesh of k-points may change the gradient by up to a quarter, or by 0.04 × 10²¹ V/m² where it is small."]}, "run_times": {"this_property": ["Our DFT code, r²SCAN single point with electric field gradients (6 atoms, 4,332 k-points): 11 s on 16 vCPUs (Intel Xeon).", "Our DFT code, r²SCAN single point with electric field gradients (6 atoms, 2,000 k-points): 21 s on 4 vCPUs (AMD EPYC).", "Together these used 4.3 vCPU-minutes."]}}